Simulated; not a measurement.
{"formula": "RbCdGaF6", "space_group": "Imma", "property": "band gap", "method": {"name": "HSE06, without phonons or spin–orbit coupling, but for the values that name the coupling", "program": "dft"}, "notes": ["Coordinates of k are in the reciprocal axes of the conventional cell."], "values": {"band_gap_eV": 6.34, "gap_type": "direct", "valence_top_at": "Γ", "conduction_bottom_at": "Γ", "least_direct_gap_eV": 6.34, "band_gap_with_spin_orbit_eV": 6.33}, "structure": {"cell": {"a": 7.443, "b": 7.449, "c": 10.087}, "sites": [["Rb", "4e", 0, 0.25, 0.6517], ["Cd", "4c", 0.25, 0.25, 0.25], ["Ga", "4a", 0, 0, 0], ["F", "4e", 0, 0.25, 0.3572], ["F", "4e", 0, 0.25, 1.0299], ["F", "16j", 0.1774, -0.0123, 0.1315]], "relaxed_in": "r²SCAN", "starting_structure": "a calculated one from the Alexandria database"}, "ground_state": {"method": "r²SCAN", "program": "dft", "energy_above_hull_meV_per_atom": 19, "band_gap_eV": 4.97, "magnetic_order": "none"}, "notes_on_the_results": {"notes": ["The valence bands are as high at the zone-boundary point k = (0, 0.5, 0.5), to within 0.01 eV.", "The gap with spin–orbit coupling is HSE06's, less the 0.01 eV that the coupling takes from the gap in r²SCAN on this structure."], "on_the_method": {"known_error": "In our tests on 19 halides to which it gave over 6 eV, HSE06 was 2 eV narrower than the measured gap on average."}}, "run_times": {"this_property": ["HSE06 single point with band energies (18 atoms, 3×3×3 k-mesh, bands at 6 k-points): 47 s on 16 vCPUs (Intel Xeon).", "r²SCAN+SOC single point with band energies (18 atoms, 45 k-points, with a search for the band edges over many further k-points): 37 s on 16 vCPUs (Intel Xeon).", "Together these used 22 vCPU-minutes.", "Of these, the runs added for a study of the band edges with spin–orbit coupling (methods run: r²SCAN+SOC) used 9.9 vCPU-minutes.", "A calculation may also rest on runs that weren't added for it."]}}